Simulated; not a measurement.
{"formula": "Cs2Te3", "space_group": "Cmc2_1", "property": "point defect", "of": {"defect": "interstitial H"}, "method": {"name": "HSE06 supercell at one k-point, with the atoms held where r²SCAN+rVV10 left them after a search in PBEsol, and corrected for its size", "program": "VASP 6.6.1, with our DFT code for the band gap and the permittivities, and pydefect 0.10.1 for the correction"}, "notes": ["Charges from +1 to −1 were calculated, in a supercell of 50 atoms whose images lie 12.1 Å apart. There, at one mean-value k-point, away from Γ, VASP relaxed 13 defect structures with PBEsol, and then, with r²SCAN+rVV10, the best at each charge that the defect held. A relaxation stops, often at its first step in the second functional, once it is predicted to gain under 4 meV more in the first or 8 meV in the second, and that gain is counted. One that runs out of steps may have up to 50 meV left. The size correction (after Kumagai and Oba) uses a static permittivity of 6.0 to 14.5 by axis.", "Only its likeliest places were calculated, so a lower one may have been missed. Only the nearest neighbours are listed, so longer bonds may be left out.", "The remaining notes are on the crystal's structure and ground state.", "Without spin–orbit coupling, a narrow gap in r²SCAN+rVV10 of a compound of Sb, Te, Hg or Tl can be too wide as well as too narrow."], "caution": "Some of these results are doubtful; see the notes after them.", "structure": {"cell": {"a": 8.581, "b": 12.132, "c": 8.567}, "sites": [["Cs", "4a", 0, 0.0802, 0], ["Cs", "4a", 0, 0.4095, 0.2168], ["Te", "4a", 0, 0.2808, 0.6539], ["Te", "8b", 0.2495, 0.3326, 0.8516]], "relaxed_in": "r²SCAN+rVV10", "starting_structure": "a calculated one from the Materials Project"}, "values": {"host_band_gap_eV": 1.16, "stable_charges": [1, 0, -1], "transition_levels": [{"charges": "+1/0", "above_valence_band_eV": 0.8, "below_conduction_band_eV": 0.37}, {"charges": "0/-1", "above_valence_band_eV": 1.12, "below_conduction_band_eV": 0.05}]}, "ground_state": {"method": "r²SCAN+rVV10", "program": "our DFT code", "energy_above_hull_meV_per_atom": 0, "magnetic_order": "none"}, "notes_on_the_results": {"notes": ["VASP then ran HSE06 on three of the defect's structures and on the perfect cell, with the atoms held. Those are the states that were stable in r²SCAN or might become so, and the hybrid hasn't tested any other charge. The valence-band top is the perfect cell's highest level, moved by r²SCAN's step from its k-point to the true top, and the gap of 1.2 eV is HSE06's by our DFT code. These values leave out spin–orbit coupling, which narrows the ground state's gap by 0.05 eV.", "As the Fermi level rises through the gap, the defect's charge goes from +1 to 0, then −1. (+1/0) lies 0.80 eV above the valence-band top and 0.37 eV below the conduction-band bottom. (0/−1) lies 1.12 eV above the valence-band top and 0.05 eV below the conduction-band bottom.", "Counting from the valence-band top, the study from r²SCAN+rVV10's energies, in the same gap, has (+1/0) at 0.74 eV; (0/−1) at 1.05 eV.", "At a charge of +1, it has 1 Te at 1.68 Å. At a charge of 0, with one unpaired electron and 52% of the atoms' spin on two Te, it has 1 Te at 1.68 Å. At a charge of −1, it has 1 Te at 1.75 Å.", "The level (0/−1) lies so near the conduction-band bottom that the charge −1 may not be stable."], "on_the_method": {"known_error": "This sort of defect wasn't checked systematically, but donors' levels deeper than 0.1 eV were 0.3 eV from measured ones on average, and anion vacancies' 0.5 eV."}}, "run_times": {"this_property": ["Our DFT code, r²SCAN single point, 2 runs (10 atoms): 14 s (3×3×3 k-mesh) and 29 s (90 k-points) on 4 vCPUs (AMD EPYC).", "Our DFT code, r²SCAN single point with band energies (10 atoms, 60 k-points, bands at 78 k-points): 23 s on 16 vCPUs (AMD EPYC).", "Our DFT code, r²SCAN single point with band energies (10 atoms, 60 k-points, bands at 17 k-points): 37 s on 4 vCPUs (AMD EPYC).", "Our DFT code, HSE06 single point with band energies (10 atoms, 48 k-points, bands at 3 k-points): 2.4 min on 32 vCPUs (Intel Xeon).", "Our DFT code, r²SCAN single point with band energies (10 atoms, 48 k-points, bands at 4 k-points): 20 s on 4 vCPUs (AMD EPYC).", "Our DFT code, r²SCAN DFPT Γ-point phonons, permittivity and Born charges with their ground state (10 atoms, 60 k-points, 240-point k-mesh for the density and further k-points of its own for the field's response): 5.3 min on 16 vCPUs (Intel Xeon).", "pydefect, finite-size charge corrections, 15 runs: 2 to 3 s each on 4 vCPUs, summing to 35 s.", "Its runs, timed or not, include those on the perfect crystal, and the semilocal search for the defect's structures."]}}